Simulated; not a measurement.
{"formula": "BaZr4(PO4)6", "space_group": "R-3", "property": "core-level shift in X-ray photoemission", "of": {"line": "P 2p", "reference": "CoP, in space group 62"}, "method": {"name": "r²SCAN without spin–orbit coupling, with a core electron taken out of one atom in a supercell of 35 atoms, and the valence electrons relaxed (ΔSCF). Our own script subtracts the reference crystal's result", "program": "VASP 6.6.1, with our DFT code and pydefect 0.10.1 for a charged supercell's images", "known_error": "In our tests on 16 lines of oxides with a gap, 11 shifts were 0.4 to 1.5 eV above the measured ones, by 1.1 on average, and the others, which were Ti's and those of the narrow-gap Bi₂O₂Se, were up to 0.8 below them."}, "notes": ["The hole leaves the supercell charged. The screening part includes a correction of +0.89 eV for its periodic images, with the electrons' permittivity of 2.9 to 3.0 that our DFT code gives in r²SCAN.", "Where P is bonded to oxygen or fluorine, as here, its line is less sure than usual. In our tests on oxides, a second code's shifts differed from VASP's by 0.3 to 0.5 eV.", "Counted from the valence band's top, as the known error's measurements of such crystals are too, a shift tells as much of that top as of the atom's charge. Counted from the Fermi level, as most spectra are, the line would lie higher by up to that top's real distance from the conduction band. The top is r²SCAN's, whose error differs between kinds of state, so a small shift between two crystals with unlike tops may be the functional's.", "A positive shift is a higher binding energy than the reference's. The initial-state part is from the level's depth in the ground state, and the screening part is positive where the hole is screened less well than in the reference. Satellites, vibrations and surfaces are left out.", "The level's depth is from the crystal's own cell, and the screening part from two runs of the supercell with the same settings, with the hole and without. There the hole's atom is a species of its own, and the others may have softer PAW files.", "The reference was calculated at its measured structure.", "The remaining notes are on the crystal's structure and ground state.", "The gap in r²SCAN is typically 20 to 30% too narrow, by our tests."], "values": {"binding_energy_from_the_valence_band_top_eV": 130.88, "binding_energy_shift_eV": 1.38, "initial_state_part_eV": -1.35, "screening_part_eV": 2.73, "counted_from": "the valence band's top", "reference_counted_from": "the Fermi level"}, "structure": {"cell": {"a": 8.673, "c": 24.121}, "sites": [["Ba", "3a", 0, 0, 0], ["Zr", "6c", 0, 0, 0.1509], ["Zr", "6c", 0, 0, 0.3522], ["P", "18f", 0.0049, 0.2885, 0.7483], ["O", "18f", -0.0201, 0.1818, 0.8013], ["O", "18f", -0.0047, 0.8129, 0.9073], ["O", "18f", 0.0733, 0.223, 0.7002], ["O", "18f", 0.0573, 0.2194, 0.3989]], "relaxed_in": "r²SCAN", "starting_structure": "a measured one from the Crystallography Open Database"}, "ground_state": {"method": "r²SCAN", "program": "our DFT code", "energy_above_hull_meV_per_atom": 0, "magnetic_order": "none"}, "run_times": {"this_property": ["Our DFT code, r²SCAN DFPT permittivity and Born charges with their ground state (35 atoms, 25 k-points, further k-points of its own for the field's response): 24 s on 16 vCPUs (AMD EPYC).", "pydefect, image-charge correction: 3 s on 4 vCPUs (AMD EPYC).", "Its runs, timed or not, include those on its reference."]}}